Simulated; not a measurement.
{"formula": "SrSO3", "space_group": "P2_1/m", "property": "band gap", "method": {"name": "HSE06, without phonons or spin–orbit coupling, but for the values that name the coupling", "program": "dft"}, "notes": ["HSE06's band edges were sought on its k-mesh, at points where the ground state's bands lie at or near their edges, and where its own levels pointed to a narrower gap. So a place that symmetry doesn't fix is usually taken from those bands, and is only rough.", "Coordinates of k are in the reciprocal axes of the conventional cell."], "structure": {"cell": {"a": 4.435, "b": 5.273, "c": 6.285, "beta": 105.89}, "sites": [["Sr", "2e", 0.1583, 0.25, 0.2776], ["S", "2e", 0.4237, 0.25, 0.8285], ["O", "2e", 0.7826, 0.25, 0.8745], ["O", "4f", 0.3164, 0.0212, 0.6758]], "relaxed_in": "r²SCAN", "starting_structure": "a calculated one from the Open Quantum Materials Database"}, "values": {"band_gap_eV": 5.97, "gap_type": "direct", "valence_top_at": "near k = (0.5, 0.33, −0.5)", "conduction_bottom_at": "near k = (0.5, 0.33, −0.5)", "least_direct_gap_eV": 5.97, "band_gap_with_spin_orbit_eV": 5.97}, "ground_state": {"method": "r²SCAN", "program": "dft", "energy_above_hull_meV_per_atom": 71, "band_gap_eV": 4.93, "magnetic_order": "none"}, "notes_on_the_results": {"notes": ["The valence bands are as high at a point near k = (0.5, 0.23, −0.5), to within 0.01 eV.", "Spin–orbit coupling doesn't change the gap in r²SCAN on this structure, and so is taken not to change HSE06's."], "on_the_method": {"known_error": "In our tests on crystals other than halides to which it gave 4 to 6 eV, HSE06 missed 14 measured band gaps by 0.4 eV on average, nearly always too narrow, and 28 edges of absorption by as much, either way."}}, "run_times": {"this_property": ["HSE06 single point with band energies (10 atoms, 36 k-points, bands at 6 k-points): 15 s on 16 vCPUs (AMD EPYC).", "r²SCAN+SOC single point with band energies (10 atoms, 60 k-points, with a search for the band edges over many further k-points): 8 s on 16 vCPUs (AMD EPYC).", "Together these used 6.1 vCPU-minutes.", "Of these, the runs added for a study of the band edges with spin–orbit coupling (methods run: r²SCAN+SOC) used 2.1 vCPU-minutes.", "A calculation may also rest on runs that weren't added for it."]}}